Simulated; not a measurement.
{"formula": "Ni2InSi", "space_group": "P6_3/mmc", "property": "orbital make-up of the electronic states", "method": {"name": "r²SCAN, with Löwdin's projections of the states", "program": "our DFT code", "known_error": "In our tests on 61 crystals, our DFT code and VASP agreed within 0.05 eV on a centre and 1 point on a share nine times in ten, but another choice of orbitals often changes a share by 10 to 60% of itself, and typically moves a centre by 0.1 eV, or by 0.3 for an early metal's d and 0.7 for a metal's p."}, "notes": ["Our DFT code projects the states on free atoms' orbitals, made orthogonal by Löwdin's method, and our own script averages over energy, so counts and shares are approximate.", "A shell's centre is the mean energy of the middle 80% of its filled states, over all its element's atoms, and its marks are the means around their 10% and 90% points. Its count includes its share of the bonds, so a formally empty shell has one too.", "Energies are from the Fermi level, and states are counted down to −12 eV, or −17 for In 5s, In 5p and Si 3p. A shell may have gaps between its marks, so its centre is a mean and needn't be a level. Weight in a distant band can pull a mark far out, and the centre too.", "Densities of states are of both spins, and are converged to about 5%, except beside narrow peaks and in dips. Those at the Fermi level are averaged over about 0.1 eV, so beside a steep edge they take in its tail.", "The rest of the states lies in shells that aren't named, such as most elements' outer s, or in no orbital, as between the atoms. Most metals' empty p shells aren't projected on, so their neighbours' counts and shares take in part of that weight.", "These states are calculated without spin–orbit coupling, which would split In 5p."], "values": {"filled_shells": {"Ni 3d": {"electrons_per_atom": 8.9, "centre_eV": -2.4, "lower_mark_eV": -4.2, "upper_mark_eV": -1.2}, "In 5s": {"electrons_per_atom": 1.1, "centre_eV": -6.54, "lower_mark_eV": -9.8, "upper_mark_eV": -3.2}, "In 5p": {"electrons_per_atom": 2.3, "centre_eV": -4.22, "lower_mark_eV": -9.9, "upper_mark_eV": -1.0}, "Si 3p": {"electrons_per_atom": 2.9, "centre_eV": -4.69, "lower_mark_eV": -7.8, "upper_mark_eV": -1.3}}, "states_at_the_fermi_level_per_eV_per_atom": 0.26, "mean_states_per_eV_per_atom_in_ranges_from_the_fermi_level": {"−1.5 to 0 eV": 0.68, "−0.3 to 0 eV": 0.29, "0 to 0.3 eV": 0.25, "0 to 1.5 eV": 0.33}, "shares_at_the_fermi_level_percent": {"Ni 3d": 48, "Si 3p": 23, "In 5p": 13, "In 5s": 2, "the rest": 14}, "states_at_the_fermi_level_per_eV_per_atom_of_its_element": {"Ni 3d": 0.25, "In 5s": 0.021, "In 5p": 0.14, "Si 3p": 0.24}}, "structure": {"cell": {"a": 3.891, "c": 8.375}, "sites": [["Ni", "4f", "1/3", "2/3", 0.5743], ["In", "2c", "1/3", "2/3", 0.25], ["Si", "2a", 0, 0, 0]], "relaxed_in": "r²SCAN", "starting_structure": "a calculated one from the Alexandria database"}, "ground_state": {"method": "r²SCAN", "program": "our DFT code", "energy_above_hull_meV_per_atom": 53, "magnetic_order": "none"}, "notes_on_the_results": {"notes": ["Within 1.5 eV of the Fermi level the density of states, per eV and atom and averaged over about 0.1 eV, is highest (1.53) at −1.40 eV. Within 1.5 eV of the Fermi level it is lowest (0.21) at +0.55 eV."]}, "run_times": {"this_property": ["Our DFT code, r²SCAN single point with density of states (8 atoms, 605 k-points, 2,888-point k-mesh for the density of states): 60 s on 4 vCPUs (Intel Xeon)."]}}